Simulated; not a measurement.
{"molecule": "W(C6H6)", "what": "How (benzene)tungsten ionises, takes up an electron and breaks into ions, in the gas", "formula": "C6H6W", "ligands": {"C6H6": "benzene"}, "about": "Each species is calculated as one molecule in vacuum, in its lowest form found. Molecules are chosen to fill series, and some have never been made.", "series": ["The ions of M(C6H6), in the gas", "The ions of WL (L neutral), in the gas", "The ions of W(C6H6)(CO)ₙ, in the gas", "Ions by the loss of C6H6 from M(C6H6), in the gas", "Ions by the loss of L from WL (L neutral), in the gas", "Ions by the loss of C6H6 from W(C6H6)(CO)ₙ, in the gas"], "method": {"program": "PySCF 2.15.1, with density fitting. Our own code converges most of its orbitals, by direct minimisation, moves the atoms, and does some of its sums in a faster order.", "structures": "Relaxed in ωB97X-D3(BJ) and def2-TZVP (def2-SVP on C and H past 12 atoms), with core potentials beyond Kr, and with diffuse s and p functions for an anion. Differences of its forces gave the harmonic vibrations. Hirshfeld's charges and spins rest on spherical, spin-restricted Hartree–Fock atoms in their ground configurations, with fractional fillings.", "search": "A neutral's shapes, conformers and spins were searched with the learned potential OrbMol-v2, and then with DFT. Each ion was relaxed in its likely spins, first in def2-SVP, from the neutral's structure, from forms that the potential proposed and, with up to 8 atoms, from stretched and bent ones. It's the lowest form that any start reached, even if its bonds changed. Other isomers weren't searched for, and may lie lower.", "energies": "Differences of single points on those structures, with all electrons and scalar relativity (X2C), in x2c-TZVPPall with diffuse s, p and d functions (on H, x2c-TZVPall with a diffuse s). Each electronic state is the lowest found in ωB97X-D3(BJ), and the other methods start from it. Open shells are unrestricted, and so is a singlet where that was found to lower it. The main method is ωB97M-V, whose VV10 term is added after convergence, and B2GP-PLYP is a double hybrid. Each species has the spin that is lowest in ωB97M-V, unless all three other functionals put another lower. PBE0, and r²SCAN more so, tend to spread a hole or an extra electron too widely, which makes such ions too stable. An anion counts only if it holds its electron, in ωB97M-V and at its own structure, since the energy of one that doesn't depends on the basis.", "CCSD(T)": "On BHandHLYP's determinant of the same state, in x2c-QZVPPall with diffuse s to f functions (on H, x2c-TZVPPall with diffuse s and p). The empty orbitals are cut to the natural ones with fillings over about 10⁻⁴, and MP2 adds the rest. The valence is correlated, with the outer core of groups 1 to 12 and the filled d shell of groups 13 and 14. It isn't extrapolated to a complete basis.", "shared_terms": "Every method's value includes the same spin–orbit shift, from two-component X2C with Boettger's screening, in a split-valence basis, with 30% exact and 70% non-collinear Slater exchange, whose spin part is scaled where a transition metal's spin would otherwise change. In tests that scaling itself lowered a state by up to 0.14 eV (2% of an ionisation energy), and which states had it isn't recorded. The shift can also miss much of a degenerate level's lowering, which matters most in small radicals of heavy metals. Adiabatic values and thresholds are for 0 K, with the same unscaled zero-point energies. Vertical ones have none. An affinity is positive where the anion lies below the neutral.", "neutrals_whose_search_was_refined_in_PBE0-D3(BJ)_in_dft": ["W(C6H6)", "C6H6"]}, "checks_against_measurements": ["On 24 measured vertical ionisation energies of transition metals' compounds (d⁰ and d¹⁰ halides and oxides, metallocenes and two carbonyls), ωB97M-V is off by a mean of 0.22 eV (2.3%), which passes the limit of 5% that was set beforehand, as do its trends. It had no case like this one, so this counts as unchecked.", "On 23 measured adiabatic ionisation energies of transition metals' compounds (small oxides, carbonyls, Cp compounds and three monofluorides), ωB97M-V is off by a mean of 0.22 eV (2.9%), which passes the limit of 5% that was set beforehand, as do its trends. It had no case like this one, so this counts as unchecked.", "On 36 measured adiabatic electron affinities of transition metals' compounds (mostly oxides and carbonyls, with only two halides), ωB97M-V is off by a mean of 0.20 eV (9.8%), which passes the limit of 12% that was set beforehand, as do its trends. It had no case like this one, so this counts as unchecked.", "On 14 measured vertical detachment energies (two thirds of them of metal halides' closed-shell anions), ωB97M-V is off by a mean of 0.13 eV (2.7%), but that is too few to judge. It gave no value for 1 more. Its mean signed error is -2.0%, and its largest is 0.22 eV. Its differences between related molecules are 17% off, and 5 of the 5 that are clearly not zero have the right sign. The other methods' mean errors are PBE0-D3(BJ) 11.1% on 14, r²SCAN-D4 15.0% on 14, B2GP-PLYP-D3(BJ) 5.4% on 14, CCSD(T) 1.2% on 14.", "On 16 measured thresholds of dissociative ionisation (of halomethanes, three hydrides and three carbonyls), ωB97M-V is off by a mean of 0.25 eV (2.1%), which passes the limit of 3% that was set beforehand, as do its trends. It had no case like this one, so this counts as unchecked.", "Vertical affinities and the other thresholds have no check of their own."], "check_of_the_search": "120 of these molecules, of up to 25 atoms, were drawn at random and calculated again from other starts, with twice the search. Of 63 main-group ones, 59 kept their ionisation energies and adiabatic affinity within 0.05 eV (about 0.5% of an ionisation energy), and in 1 a value changed by over 0.2 eV or only one search found the ion. Of 57 with a transition metal, 54 kept their ionisation energies and adiabatic affinity within 0.05 eV (about 0.5% of an ionisation energy), and in none a value changed by over 0.2 eV or only one search found the ion.", "check_in_a_second_code": "Psi4 1.11 repeated ωB97M-V's single points for 56 small molecules drawn at random, from its own first guess and with no search for the electronic state. Of 99 adiabatic ionisation energies and affinities, 88 agree within 0.02 eV (about 0.2% of an ionisation energy, or 1% of an affinity), and 9 differ by over 0.1 eV. In 8 of those Psi4's total energies are the higher, as they would be if it stopped in a higher state. The median difference is 0.3 meV. ", "doubts": ["Some of these results are doubtful; see the notes after them."], "ionisation": {"vertical_ionisation_energy": {"eV": {"ωB97M-V": 5.81, "PBE0-D3(BJ)": 5.95, "r²SCAN-D4": 6.03, "B2GP-PLYP-D3(BJ)": 5.93, "CCSD(T)": 6.02}, "agreement": "They agree on its sign, and span 0.22 eV (4% of ωB97M-V's).", "of_which_eV": {"spin–orbit": 0.01}}, "adiabatic_ionisation_energy": {"eV": {"ωB97M-V": 5.82, "PBE0-D3(BJ)": 5.93, "r²SCAN-D4": 5.99, "B2GP-PLYP-D3(BJ)": 5.94, "CCSD(T)": 6.04}, "agreement": "They agree on its sign, and span 0.22 eV (4% of ωB97M-V's).", "of_which_eV": {"zero-point": 0.03, "spin–orbit": 0.01}}, "the_ion's_relaxation_from_the_neutral's_structure_in_ωB97M-V_eV": -0.02, "the_orbital_that_is_emptied_in_ωB97M-V": {"percent_on": {"W 6s": 83, "beyond the free atoms' filled and partly filled shells": 11}, "rms_radius_Å": 2.0, "without_that_electron_it_is_a": "doublet"}}, "attachment": {"vertical_electron_affinity": {"eV": {"ωB97M-V": 0.77, "PBE0-D3(BJ)": 0.8, "r²SCAN-D4": 0.9, "B2GP-PLYP-D3(BJ)": 0.97, "CCSD(T)": 0.99}, "agreement": "They agree on its sign, and span 0.22 eV (29% of ωB97M-V's).", "of_which_eV": {"spin–orbit": 0.1}}, "adiabatic_electron_affinity": {"eV": {"ωB97M-V": 0.81, "PBE0-D3(BJ)": 0.84, "r²SCAN-D4": 0.92, "B2GP-PLYP-D3(BJ)": 1.02, "CCSD(T)": 1.04}, "agreement": "They agree on its sign, and span 0.23 eV (28% of ωB97M-V's).", "of_which_eV": {"zero-point": 0.04, "spin–orbit": 0.1}}, "anion's_vertical_detachment_energy": {"eV": {"ωB97M-V": 0.78, "PBE0-D3(BJ)": 0.82, "r²SCAN-D4": 0.89, "B2GP-PLYP-D3(BJ)": 0.99, "CCSD(T)": 1.01}, "agreement": "They agree on its sign, and span 0.23 eV (29% of ωB97M-V's).", "of_which_eV": {"spin–orbit": 0.1}}, "the_ion's_relaxation_from_the_neutral's_structure_in_ωB97M-V_eV": 0.0, "the_extra_electron's_orbital_in_the_relaxed_anion_in_ωB97M-V": {"percent_on": {"W 5d": 73, "W 6s": 18}, "rms_radius_Å": 1.6, "without_that_electron_it_is_a": "triplet"}}, "breaking": {"a_threshold_is": "The least energy that an electron has to bring, for two parts at rest in their lowest forms. An ion can appear later than that, since no barrier or rate of breaking is calculated, and attachment happens only at the molecule's resonances, which aren't calculated either. A negative threshold means that the step gives out energy. To break a bond into neutrals or an ion pair, an electron usually has to excite the molecule first, which can take several eV more than the energy given. Only the breaks that are listed were calculated, and another, such as one within a ligand or the loss of H2 or HX, may need less.", "breaks": [{"parts": [{"species": "W", "name": "tungsten atom", "spins": {"W": "septet", "W⁺": "sextet", "W⁻": "sextet"}, "in_ωB97M-V_eV": {"adiabatic ionisation energy": 7.57, "adiabatic electron affinity": 1.06}}, {"species": "C6H6", "name": "benzene", "spins": {"C6H6": "singlet", "C6H6⁺": "doublet"}, "in_ωB97M-V_eV": {"adiabatic ionisation energy": 9.08}, "notes": ["No form of C6H6⁻ was found that holds its electron and lies less than 1 eV above C6H6, in ωB97X-D3(BJ) and without zero-point energy."]}], "thresholds": [{"bond dissociation energy at 0 K": "W(C6H6) → W + C6H6", "eV": {"ωB97M-V": 1.95, "PBE0-D3(BJ)": 1.94, "r²SCAN-D4": 1.78, "B2GP-PLYP-D3(BJ)": 2.48, "CCSD(T)": 2.14}, "agreement": "They agree on its sign, and span 0.70 eV (36% of ωB97M-V's).", "of_which_eV": {"zero-point": -0.01, "spin–orbit": 0.18}}, {"dissociative ionisation": "e⁻ + W(C6H6) → W⁺ + C6H6 + 2 e⁻", "eV": {"ωB97M-V": 9.52, "PBE0-D3(BJ)": 9.75, "r²SCAN-D4": 9.7, "B2GP-PLYP-D3(BJ)": 10.01, "CCSD(T)": 9.78}, "agreement": "They agree on its sign, and span 0.49 eV (5% of ωB97M-V's).", "of_which_eV": {"zero-point": -0.01, "spin–orbit": -0.12}, "dissociation_energy_of_W(C6H6)⁺_into_these_in_ωB97M-V_eV": 3.7}, {"dissociative ionisation": "e⁻ + W(C6H6) → W + C6H6⁺ + 2 e⁻", "eV": {"ωB97M-V": 11.03, "PBE0-D3(BJ)": 11.0, "r²SCAN-D4": 10.79, "B2GP-PLYP-D3(BJ)": 11.62, "CCSD(T)": 11.38}, "agreement": "They agree on its sign, and span 0.83 eV (8% of ωB97M-V's).", "of_which_eV": {"zero-point": -0.07, "spin–orbit": 0.18}, "dissociation_energy_of_W(C6H6)⁺_into_these_in_ωB97M-V_eV": 5.21}, {"dissociative attachment": "e⁻ + W(C6H6) → W⁻ + C6H6", "eV": {"ωB97M-V": 0.89, "PBE0-D3(BJ)": 1.18, "r²SCAN-D4": 1.08, "B2GP-PLYP-D3(BJ)": 1.48, "CCSD(T)": 1.05}, "agreement": "They agree on its sign, and span 0.59 eV (66% of ωB97M-V's).", "of_which_eV": {"zero-point": -0.01, "spin–orbit": 0.16}, "dissociation_energy_of_W(C6H6)⁻_into_these_in_ωB97M-V_eV": 1.69}, {"ion pair": "e⁻ + W(C6H6) → W⁻ + C6H6⁺ + e⁻", "eV": {"ωB97M-V": 9.97, "PBE0-D3(BJ)": 10.24, "r²SCAN-D4": 10.1, "B2GP-PLYP-D3(BJ)": 10.62, "CCSD(T)": 10.28}, "agreement": "They agree on its sign, and span 0.65 eV (7% of ωB97M-V's).", "of_which_eV": {"zero-point": -0.07, "spin–orbit": 0.16}}]}], "notes": ["In ωB97M-V the lowest dissociative ionisation here is e⁻ + W(C6H6) → W⁺ + C6H6 + 2 e⁻, at 9.52 eV. It's the lowest in the other methods too."]}, "structures": [{"species": "W(C6H6)", "spin": "triplet", "⟨S²⟩_in_ωB97M-V": 2.01, "spins_relaxed": ["singlet", "triplet"], "electronic_energies_of_other_low_spins_over_this_one_eV": {"singlet": {"ωB97M-V": 0.08, "PBE0-D3(BJ)": 0.14, "r²SCAN-D4": 0.09, "B2GP-PLYP-D3(BJ)": 0.15, "note": "This is a mixture of spins (⟨S²⟩ is 0.51 in ωB97M-V), so the pure singlet's gap may differ much."}}, "in_ωB97X-D3(BJ)": {"parts": [{"part": "W", "count": 1, "Hirshfeld_charge_e": 0.13, "Hirshfeld_spin": 1.89}, {"part": "C6H6", "count": 1, "distances_Å": {"W–C": [2.184, 2.184, 2.184, 2.184, 2.184, 2.184]}, "Hirshfeld_charge_e": -0.13, "Hirshfeld_spin": 0.11}], "zero_point_energy_eV": 2.762, "atoms_Å": "W 0.000 0.000 0.000; C -1.501 1.523 0.442; C -1.733 1.002 -0.873; C -1.857 -0.412 -1.071; C -1.750 -1.305 0.045; C -1.519 -0.784 1.359; C -1.394 0.630 1.558; H -1.318 2.590 0.580; H -1.726 1.673 -1.733; H -1.945 -0.813 -2.082; H -1.757 -2.383 -0.119; H -1.349 -1.467 2.193; H -1.130 1.020 2.542"}}, {"species": "W(C6H6)⁺", "spin": "doublet", "⟨S²⟩_in_ωB97M-V": 0.76, "spins_relaxed": ["doublet", "quartet", "sextet"], "starts_relaxed": {"by the learned potential": 42, "by DFT": 6}, "in_ωB97X-D3(BJ)": {"parts": [{"part": "W", "count": 1, "Hirshfeld_charge_e": 0.71, "Hirshfeld_spin": 0.95}, {"part": "C6H6", "count": 1, "distances_Å": {"W–C": [2.15, 2.15, 2.15, 2.15, 2.151, 2.151]}, "Hirshfeld_charge_e": 0.29, "Hirshfeld_spin": 0.05}], "zero_point_energy_eV": 2.79, "atoms_Å": "W 0.000 0.000 0.000; C -1.236 -0.289 1.736; C 0.102 -0.730 2.020; C 1.216 0.142 1.768; C 0.993 1.457 1.231; C -0.345 1.899 0.948; C -1.460 1.026 1.200; H -2.074 -0.979 1.855; H 0.278 -1.755 2.355; H 2.236 -0.222 1.911; H 1.843 2.089 0.967; H -0.509 2.868 0.471; H -2.468 1.333 0.913"}}, {"species": "W(C6H6)⁻", "spin": "doublet", "⟨S²⟩_in_ωB97M-V": 0.76, "spins_relaxed": ["doublet", "quartet", "sextet"], "electronic_energies_of_other_low_spins_over_this_one_eV": {"quartet": {"ωB97M-V": 0.13, "PBE0-D3(BJ)": 0.14, "r²SCAN-D4": 0.13, "B2GP-PLYP-D3(BJ)": 0.35}}, "starts_relaxed": {"by the learned potential": 42, "by DFT": 6}, "in_ωB97X-D3(BJ)": {"parts": [{"part": "W", "count": 1, "Hirshfeld_charge_e": -0.21, "Hirshfeld_spin": 0.91}, {"part": "C6H6", "count": 1, "distances_Å": {"W–C": [2.192, 2.193, 2.193, 2.193, 2.193, 2.193]}, "Hirshfeld_charge_e": -0.79, "Hirshfeld_spin": 0.09}], "zero_point_energy_eV": 2.72, "atoms_Å": "W 0.000 0.000 0.000; C -1.517 1.523 0.429; C -1.743 0.994 -0.885; C -1.863 -0.422 -1.077; C -1.758 -1.310 0.045; C -1.533 -0.780 1.360; C -1.413 0.636 1.552; H -1.352 2.597 0.565; H -1.751 1.665 -1.750; H -1.963 -0.830 -2.087; H -1.777 -2.393 -0.111; H -1.381 -1.461 2.203; H -1.173 1.034 2.542"}}], "notes_on_the_results": {"doubts": ["CCSD(T) is unsure, since its triples move it by 0.80 eV for e⁻ + W(C6H6) → W + C6H6⁺ + 2 e⁻ (and over 0.6 eV for 2 more thresholds).", "The singlet of W(C6H6) lies too close to its triplet to be sure of its spin.", "The quartet of W(C6H6)⁻ lies too close to its doublet to be sure of its spin.", "The quintet of W lies too close to its septet to be sure of its spin."]}, "run_times": ["ωB97X-D3(BJ) relaxations of a neutral species, with its vibrations, and its single points in four functionals and with spin–orbit coupling, and its ions at that structure, its Hartree–Fock orbitals and its dipole in small fields, in PySCF (13 atoms): 940 s on 8 vCPUs (AMD EPYC).", "CCSD(T) in a quadruple-zeta basis, in PySCF, 6 runs (13 atoms): 3,687 to 4,778 s each on 16 vCPUs (AMD EPYC, Intel Xeon).", "search over the ions' shapes, conformers and spins, with the learned potential OrbMol-v2, 2 runs (12 to 13 atoms): 37 to 85 s each on 4 vCPUs (AMD EPYC).", "ωB97X-D3(BJ) relaxations of a cation, with its vibrations, and its single points in four functionals and with spin–orbit coupling, in PySCF (13 atoms): 739 s on 8 vCPUs (AMD EPYC).", "ωB97X-D3(BJ) relaxations of an anion, with its vibrations, and its single points in four functionals and with spin–orbit coupling, in PySCF (13 atoms): 1,409 s on 8 vCPUs (AMD EPYC).", "ωB97X-D3(BJ) relaxations of a neutral species, with its vibrations, and its single points in four functionals and with spin–orbit coupling, and its ions at that structure, its Hartree–Fock orbitals and its dipole in small fields, in PySCF, 2 runs (1 to 12 atoms): 130 to 692 s each on 4 vCPUs (AMD EPYC).", "CCSD(T) in a quadruple-zeta basis, in PySCF, 3 runs (1 atoms): 53 to 64 s each on 4 vCPUs (AMD EPYC).", "ωB97X-D3(BJ) relaxations of a cation, with its vibrations, and its single points in four functionals and with spin–orbit coupling, in PySCF, 2 runs (1 to 12 atoms): 51 to 923 s each on 4 vCPUs (AMD EPYC, Intel Xeon).", "ωB97X-D3(BJ) relaxations of an anion, with its vibrations, and its single points in four functionals and with spin–orbit coupling, in PySCF (1 atoms): 90 s on 4 vCPUs (AMD EPYC).", "CCSD(T) in a quadruple-zeta basis, in PySCF, 3 runs (12 atoms): 142 to 633 s each on 8 vCPUs (AMD EPYC, Intel Xeon).", "ωB97X-D3(BJ) relaxations of an anion, in PySCF (12 atoms): 112 s on 4 vCPUs (AMD EPYC)."]}